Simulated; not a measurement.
{"formula": "MgPdZn3", "space_group": "P2_1/m", "property": "relaxed structure and formation energy", "method": {"name": "r²SCAN", "program": "dft", "known_error": "On alloys and other crystals with few anions or none in our tests, it missed measured formation enthalpies by 0.05 eV per atom and volumes by 1.5% on average. Its competing phases and elements may have used any of our builds. Put on one zero, their energies agreed within 0.13 meV per atom in nine of ten, but about one magnetic run in fifty ended in another state."}, "notes": ["A learned potential took the relaxation's first steps, and DFT finished it. No distortion of lower symmetry was looked for, except any that an order of spins or orbitals brings, so the crystal may be unstable against one.", "The hull is built from a list of measured and predicted phases of these elements, in the same method. Most of those were relaxed by a learned potential and then loosely by DFT, which in a few left the potential's cell as it was.", "In our tests the cohesive energies of 22 transition metals missed by 0.4 eV per atom on average, and a compound carries its elements' errors in proportion.", "The states at the Fermi level are averaged over about 0.1 eV.", "A label such as Zn1 counts that element's sites, in the structure's order.", "The formation energy is relative to hcp Mg, fcc Pd (ferromagnetic in r²SCAN, unlike the real metal; the moments lower that metal by about 10 meV per Pd atom) and hcp Zn.", "Our list of phases has no other structure of this formula, so none was compared."], "structure": {"cell": {"a": 4.903, "b": 5.134, "c": 6.248, "beta": 90.52}, "sites": [["Mg", "2e", 0.1362, 0.25, 0.287], ["Pd", "2e", 0.8856, 0.25, 0.8752], ["Zn", "2e", 0.6253, 0.25, 0.5282], ["Zn", "4f", 0.3538, 0.0088, 0.8241]], "relaxed_in": "r²SCAN", "before_relaxation": {"source": "a calculated one from the Alexandria database", "space_group": "P2_1/m", "cell": {"a": 4.969, "b": 5.177, "c": 6.364, "beta": 91.33}, "sites": [["Mg", "2e", 0.1376, 0.25, 0.2852], ["Pd", "2e", 0.8841, 0.25, 0.879], ["Zn", "2e", 0.6307, 0.25, 0.5284], ["Zn", "4f", 0.353, 0.0088, 0.8232]]}}, "values": {"formation_energy_eV_per_atom": -0.309, "energy_above_hull_meV_per_atom": 86, "cohesive_energy_eV_per_atom": 2.35, "band_gap_eV": 0.0, "states_at_fermi_level_per_eV_per_atom": 0.23, "unenhanced_sommerfeld_coefficient_mJ_per_K2_per_mol_of_atoms": 0.54, "density_g_per_cm3": 6.9, "volume_Å3_per_atom": 15.72, "magnetic_order": "none", "dimensions_of_bonding": 3, "is_polar": false, "nearest_neighbours_Å": {"Zn–Zn": 2.48, "Pd–Zn": 2.51, "Mg–Pd": 2.76}, "neighbours": {"Mg": "3 Pd (2 at 2.76 and 1 at 2.84 Å) and 8 Zn at 2.82 to 3.04 Å", "Pd": "7 Zn at 2.51 to 2.90 Å and 3 Mg (2 at 2.76 and 1 at 2.84 Å)", "Zn1": "1 Pd at 2.51 Å, 6 Zn (2 at 2.57, 2 at 2.60 and 2 at 2.87 Å) and 4 Mg (1 at 2.82, 1 at 2.94 and 2 at 3.04 Å)", "Zn2": "5 Zn at 2.48 to 2.66 Å, 3 Pd (1 at 2.59, 1 at 2.63 and 1 at 2.90 Å) and 2 Mg at 2.83 and 2.92 Å"}, "shortest_distances_of_other_pairs_Å": {"Pd–Pd": 3.2, "Mg–Mg": 3.94}, "lowest_mixture_of_other_formulas": [{"formula": "Mg2PdZn3", "space_group": "R-3m", "share_of_atoms": 0.6, "formation_energy_eV_per_atom": -0.409, "structure_is_from": "Alexandria"}, {"formula": "PdZn3", "space_group": "I4/mmm", "share_of_atoms": 0.4, "formation_energy_eV_per_atom": -0.376, "structure_is_from": "the Materials Project"}], "energy_above_that_mixture_meV_per_atom": 86}, "notes_on_the_results": {"notes": ["No lower state came from starting with parallel spins.", "Its electrons could fill whole bands, but these overlap the next by at least 1.36 eV."]}, "run_times": {"relaxation_and_ground_state": ["The learned potential PET-MAD, first guess at the structure, which DFT may not use (10 atoms): 10 s on 4 vCPUs (Intel Xeon).", "r²SCAN single point, 2 runs (10 atoms): 14 s (60 k-points, spin-polarised) and 14 s (200 k-points, light settings) on 4 vCPUs (AMD EPYC).", "r²SCAN single point, 3 runs (10 atoms): from 8 s (200 k-points, spin-polarised, light settings) to 14 s (576 k-points) on 16 vCPUs (AMD EPYC), summing to 32 s.", "r²SCAN relaxation, 2 runs (10 atoms): 11 s (240 k-points, 5 steps) and 17 s (576 k-points, 4 steps) on 16 vCPUs (AMD EPYC).", "r²SCAN single point with band energies (10 atoms, 300 k-points, bands at 420 k-points): 13 s on 16 vCPUs (AMD EPYC).", "Together these used 22 vCPU-minutes."]}}